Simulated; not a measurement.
{"formula": "Ru5Zn2B4", "space_group": "Pbam", "property": "Mössbauer parameters", "of": {"nucleus": "99Ru"}, "method": {"name": "r²SCAN", "program": "dft", "known_error": "In our tests its isomer shifts missed 11 measured ones by 0.06 mm/s on average, of a range of 1.9."}, "notes": ["The parameters are for atoms at rest. Velocities are for the γ ray of 89.4 keV. The coupling is eQVzz, for the excited level's tabulated quadrupole moment Q of +231 mb (Stone, IAEA, INDC(NDS)-0833, 2021). A site's number counts its element's sites in the structure's order.", "The isomer shift is against Ru metal, from the density at the nucleus by a straight line that is fitted to the measured shifts of 11 sites. Four of those are complex ions, which we calculated in salts of our own choice. We haven't compared this nucleus's calculated couplings with measured ones.", "Where the asymmetry is near 1, the signs and Vzz's axis say little."], "structure": {"cell": {"a": 8.274, "b": 9.964, "c": 2.92}, "sites": [["Ru", "2a", 0, 0, 0], ["Ru", "4g", 0.1238, 0.2671, 0], ["Ru", "4g", 0.1525, 0.5517, 0], ["Zn", "4h", 0.1288, 0.8093, 0.5], ["B", "4h", 0.0452, 0.4125, 0.5], ["B", "4h", 0.1504, 0.104, 0.5]], "relaxed_in": "r²SCAN", "starting_structure": "a guess, made by putting other elements into another crystal's structure, and relaxing or resizing it with learned potentials"}, "values": {"sites": {"Ru1": {"isomer_shift_mm_per_s": -0.39, "quadrupole_coupling_mm_per_s": -0.6, "Vzz_1e21_V_per_m2": -7.76, "asymmetry": 0.67, "Vzz_axis": "along c"}, "Ru2": {"isomer_shift_mm_per_s": -0.35, "quadrupole_coupling_mm_per_s": -0.54, "Vzz_1e21_V_per_m2": -7.02, "asymmetry": 0.3, "Vzz_axis": "along c"}, "Ru3": {"isomer_shift_mm_per_s": -0.36, "quadrupole_coupling_mm_per_s": -0.46, "Vzz_1e21_V_per_m2": -5.92, "asymmetry": 0.85, "Vzz_axis": "along c"}}, "mean_isomer_shift_mm_per_s": -0.36}, "ground_state": {"method": "r²SCAN", "program": "dft", "energy_above_hull_meV_per_atom": 43, "magnetic_order": "none"}, "notes_on_the_results": {"notes": ["By Löwdin's projections, Ru1's d orbitals hold 7.46 electrons, and dxy + dx²−y² − (dxz + dyz)/2 − dz² is +0.08, with z along the axis of Vzz; Ru2's d orbitals hold 7.46 electrons, and dxy + dx²−y² − (dxz + dyz)/2 − dz² is +0.07, with z along the axis of Vzz; Ru3's d orbitals hold 7.21 electrons, and dxy + dx²−y² − (dxz + dyz)/2 − dz² is −0.01, with z along the axis of Vzz. These counts move charge from anions to cations, so they compare only between sites with like neighbours, and to about 0.03 electron. A positive imbalance makes Vzz more positive, but uneven p orbitals, which aren't counted, often outweigh it."]}, "run_times": {"this_property": ["r²SCAN single point with electric field gradients, 2 runs (22 atoms): 25 s (390 k-points) and 44 s (780 k-points) on 16 vCPUs (Intel Xeon).", "r²SCAN single point (22 atoms, 390 k-points): 37 s on 16 vCPUs (Intel Xeon).", "Together these used 28 vCPU-minutes."]}}